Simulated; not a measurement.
{"title": "Selective deposition: the packing of a layer of EtSH [ethanethiol] on bare TiN(100)", "series": [{"series": "Selective deposition: a layer of EtSH [ethanethiol] on each surface", "what_changes": "the surface"}, {"series": "Selective deposition: a layer of each inhibitor on bare TiN(100)", "what_changes": "the inhibitor"}], "layer": "a layer of C₂H₅S from EtSH, held by S–Ti bonds", "equation": "EtSH → C₂H₅S* + ½ H₂", "notation": "A star marks what is bound to the surface.", "method": {"slab": "The slab was cut from the bulk crystal, with 4 atomic layers. The lowest 2 are held at the bulk's places. Its pattern was then repeated in a wider cell. For this record DFT relaxed all but the 80 held atoms of the slab's 160 (Ti₈₀N₈₀), in a periodic cell of 13.36 by 13.36 Å at 90° (1.78 nm²) that is 25 Å high.", "dft": "Plane-wave PAW DFT, with a cutoff of 510 eV (around which the plane waves fade out), a 2×2 mesh of k-points shifted from Γ by 0.5 and 0.5 of a step, Gaussian smearing of 0.2 eV and a dipole correction. Each gas is one molecule in a box, at the same cutoff. Structures were converged on r²SCAN+rVV10's own forces, nearly always to 0.04 eV/Å, and to 0.1 unless a doubt says otherwise, by our optimiser, in which a learned potential only chooses the next point. Each energy is then a single point with a search for lower electronic states, magnetic ones included. The values in optB88-vdW, rev-vdW-DF2 and RPBE are such single points on r²SCAN+rVV10's structures, and not those methods' own minima or saddles. RPBE has no dispersion term, so can put a state that dispersion binds, as it does a large adsorbed molecule, far too high.", "form": "Its form is the product of a first reaction on the clean face: scission of its S–H bond on the face's metal atoms. Our rule on r²SCAN+rVV10's rates picked it as the likeliest to last, of the forms that were calculated. The hydrogen that it leaves on the face is taken to go as H₂, with no barrier calculated. The fragment may well go on to lose more, which this layer leaves out.", "search": "Molecules were added one at a time, from 981 starts in all, which the potential PET-MAD (PET-MAD-S 1.6, learned from r²SCAN without spin), with D3(BJ) added, relaxed and ranked. The molecules could change their sites, and evenly spaced starts were tried too. The best were also annealed from 450 K with a second learned potential. At each listed coverage DFT took a few steps from the best few of each search, and relaxed the lowest. A lower packing may exist.", "lower_forms": "In r²SCAN+rVV10, a start from the packing of an inhibitor with other tails found the cell with 4 molecules 0.06 eV lower, the cell with 6 molecules 0.15 eV lower, the cell with 9 molecules 0.08 eV lower and the cell with 10 molecules 0.78 eV lower. DFT relaxed each such form, in which molecules or protons have moved, and perhaps some of the face's own atoms and bonds. The energies below are the lowest forms', but the structures, their other properties and the run times are the first search's. The energy of taking one molecule from the full layer, or of filling its hole, doesn't use that other inhibitor's packing."}, "known_errors": ["This method's transition states missed our check against measurements: r²SCAN+rVV10 put 18 of 19, mostly of small molecules on silicon and metals, lower against the gas than experiments do, and was off by 0.38 eV on average (76% of their mean size, or 3.7 decades in a rate at 250 °C), and rev-vdW-DF2 by 0.30 eV (59%). A second check judged r²SCAN+rVV10's mean errors by pass marks that we fixed beforehand. Its measurements are mostly of small molecules, and its desorptions mostly of weakly bound ones, near 200 K. The 55 free-energy barriers to desorption from metals were 22% off, mostly too high, which passes, but is no better than guessing one value for all (rev-vdW-DF2 was 30% off, mostly too low, and misses). Without Au and Ag r²SCAN+rVV10's error is 32%, which would miss. The 31 on bare oxides and graphite were 18% off, which passes (rev-vdW-DF2 was 29% off, and misses). The 20 prefactors of desorption were 1.5 decades off, mostly too high, which only just passes, but is no better than guessing one value for all. The 16 free-energy barriers to a first reaction on metals were 26% off, mostly too low, which misses (rev-vdW-DF2 was 26% off, mostly too low, and misses). The 14 free-energy barriers to a layer's decomposition on metals were 51% off, mostly too high, which misses, and is no better than guessing one value for all (rev-vdW-DF2 was 50% off, and misses). The worst was four times too high, in a perfect layer that left its fragments no free site, and 3 more layers gave no value. The 10 chances that a precursor reacts at a collision were 4.2 decades off, too high in 8, which misses, and is no better than guessing one value for all (rev-vdW-DF2 was 4.0 decades off, too high in 8, and misses). About half of those references are our estimates from the dose that saturates a face, whereas the calculation is for its best site. The 12 chances that H₂ or CH₄ reacts at a collision with a metal were 1.6 decades off, too high in 12, which passes (rev-vdW-DF2 was 1.0 decades off, too high in 10, and passes). The 43 full layers' densities were 27% off, which misses. On metals the outcome was right for 42 of 43 molecules that react on heating, and 18 of 27 that leave whole, which misses. Another 5 of its slowest cases hadn't ended. No rate was checked for a precursor of Mo, Ru or Hf, on a native oxide, or for any precursor on a layer.", "Of 30 random early layers that were searched again, twice as hard and from another seed, 28 (nine on conductors) were compared in r²SCAN+rVV10, as the other two had since been given another form. The full layer's count changed in 10 (36%), by one molecule in seven and by two in three, so its density is rough. At the same coverage the mean energy of adding moved by 0.05 eV on average (4% of its mean size), either way. The first molecule's moved by over 0.1 eV in five, and by 0.69 eV (32%) at most.", "Every molecule takes one form, that of the first on the clean face, and counts only if it lies about as close to the face as that. Later reactions, such as further bonds to the face or cross-links, are left out, as are the barriers to adding each molecule. The cell holds a whole number of molecules, so the density comes in steps of 0.56 per nm². A real layer has disorder and gaps that so small a cell can't show.", "Energies are electronic ones, extrapolated to no smearing, with no zero-point, thermal or entropy terms and no spin–orbit coupling. They hold for this slab and coverage, and the slab's size wasn't varied for this case.", "These are calculated steps on ideal slabs, and no forecast of whether or where a film grows, even where the methods agree. A rule that we built on such steps called 22 of 50 published cases of selective deposition rightly (44%), where always saying “no selectivity” gets 25."], "doubts": ["Some of these results are doubtful; see the notes after them."], "coverages": {"about": "An energy of adding is the equation's, for each molecule that was added since the row before, and is negative where that is favourable. Heights are those of each molecule's top atom above the clean face's four highest heavy atoms. The hidden share and the widest opening (a circle's diameter) are of the molecules' van der Waals spheres, seen from straight above. The spacing is the mean distance to the nearest molecule's foot. Charges are Bader's, for each molecule's largest fragment. All but the energies are r²SCAN+rVV10's.", "in_order": [{"molecules": 0, "per_nm2": 0.0, "dipole_e_Å": -0.25, "work_function_eV": 2.81}, {"molecules": 1, "per_nm2": 0.6, "energy_of_adding_eV": {"r²SCAN+rVV10": -1.4, "rev-vdW-DF2": -1.21, "optB88-vdW": -1.32, "RPBE": -0.45}, "bonds_to_the_face": {"S–Ti": {"for_each_molecule": 2.0, "mean_Å": 2.65}}, "heights_Å": [4.1], "spacing_Å": 13.4, "hidden_share": 0.13, "widest_opening_Å": 12.5, "charge_e": -0.62, "dipole_e_Å": -0.52, "work_function_eV": 3.07}, {"molecules": 2, "per_nm2": 1.1, "bonds_to_the_face": {"S–Ti": {"for_each_molecule": 2.0, "mean_Å": 2.64}}, "heights_Å": [4.3, 4.3], "spacing_Å": 6.7, "hidden_share": 0.25, "widest_opening_Å": 9.2, "charge_e": -0.6, "dipole_e_Å": -0.74, "work_function_eV": 3.29}, {"molecules": 3, "per_nm2": 1.7, "bonds_to_the_face": {"S–Ti": {"for_each_molecule": 2.0, "mean_Å": 2.64}}, "heights_Å": [4.1, 4.4, 4.7], "spacing_Å": 6.0, "hidden_share": 0.37, "widest_opening_Å": 9.1, "charge_e": -0.59, "dipole_e_Å": -0.89, "work_function_eV": 3.45}, {"molecules": 4, "per_nm2": 2.2, "bonds_to_the_face": {"S–Ti": {"for_each_molecule": 2.0, "mean_Å": 2.63}}, "heights_Å": [4.0, 4.4, 4.5, 4.7], "spacing_Å": 6.0, "hidden_share": 0.49, "widest_opening_Å": 5.0, "charge_e": -0.58, "dipole_e_Å": -1.03, "work_function_eV": 3.58}, {"molecules": 6, "per_nm2": 3.4, "bonds_to_the_face": {"S–Ti": {"for_each_molecule": 1.8, "mean_Å": 2.57}}, "heights_Å": [3.9, 4.2, 4.5, 4.8, 4.9, 5.0], "spacing_Å": 4.0, "hidden_share": 0.72, "widest_opening_Å": 3.5, "charge_e": -0.55, "dipole_e_Å": -1.06, "work_function_eV": 3.61}, {"molecules": 7, "per_nm2": 3.9, "bonds_to_the_face": {"S–Ti": {"for_each_molecule": 1.9, "mean_Å": 2.58}}, "heights_Å": [4.1, 4.3, 4.3, 4.4, 4.8, 4.9, 5.3], "spacing_Å": 4.0, "hidden_share": 0.82, "widest_opening_Å": 3.1, "charge_e": -0.53, "dipole_e_Å": -1.17, "work_function_eV": 3.73}, {"molecules": 8, "per_nm2": 4.5, "bonds_to_the_face": {"S–Ti": {"for_each_molecule": 2.0, "mean_Å": 2.59}}, "heights_Å": [4.4, 4.4, 4.5, 4.8, 4.8, 5.0, 5.2, 5.2], "spacing_Å": 3.7, "hidden_share": 0.89, "widest_opening_Å": 1.3, "charge_e": -0.53, "dipole_e_Å": -1.09, "work_function_eV": 3.65}, {"molecules": 9, "per_nm2": 5.0, "is": "the full layer", "bonds_to_the_face": {"S–Ti": {"for_each_molecule": 1.3, "mean_Å": 2.5}}, "heights_Å": [4.7, 4.8, 4.9, 4.9, 5.0, 5.1, 5.1, 5.1, 5.2], "spacing_Å": 3.9, "hidden_share": 0.93, "widest_opening_Å": 1.2, "charge_e": -0.5, "dipole_e_Å": -1.6, "work_function_eV": 4.13}, {"molecules": 10, "per_nm2": 5.6, "is": "one more than the full layer", "bonds_to_the_face": {"S–Ti": {"for_each_molecule": 1.1, "mean_Å": 2.41}}, "heights_Å": [4.8, 4.9, 5.1, 5.2, 5.2, 5.3, 5.3, 5.4, 5.4, 5.8], "spacing_Å": 3.7, "hidden_share": 0.95, "widest_opening_Å": 1.2, "charge_e": -0.48, "dipole_e_Å": -1.64, "work_function_eV": 4.15}]}, "full_layer": {"criterion": "By our own criterion the layer is full once further molecules would each gain over 0.6 eV less than the first, on average. That is, roughly and within bounds of our own, how much more weakly a molecule could bind and still be taken up and stay at 200 °C.", "per_nm2": 5.0, "count_by_each_method_among_the_listed_coverages": {"r²SCAN+rVV10": 10, "rev-vdW-DF2": 10, "optB88-vdW": 10, "RPBE": 8}}, "values": [{"quantity": "the energy of adding the first molecule", "eV": {"r²SCAN+rVV10": -1.4, "rev-vdW-DF2": -1.21, "optB88-vdW": -1.32, "RPBE": -0.45}, "agreement": "The slab's 3 methods with dispersion agree on the sign, and span 0.19 eV, or 14% of r²SCAN+rVV10's value. RPBE, without dispersion, has the same sign as r²SCAN+rVV10."}, {"quantity": "the mean energy of adding a molecule, up to the full layer", "eV": {"r²SCAN+rVV10": -1.33, "rev-vdW-DF2": -1.19, "optB88-vdW": -1.33, "RPBE": -0.22}, "agreement": "The slab's 3 methods with dispersion agree on the sign, and span 0.14 eV, or 11% of r²SCAN+rVV10's value. RPBE, without dispersion, has the same sign as r²SCAN+rVV10."}], "notes": ["On a 3×3 mesh of k-points, r²SCAN+rVV10 moves the first molecule's energy by -0.05 eV (3%).", "On a 3×3 mesh of k-points, r²SCAN+rVV10 moves the full layer's mean energy by -0.02 eV (2%).", "optB88-vdW's values are less sure, since the program warned of the cell with 10 molecules (density in vacuum).", "rev-vdW-DF2's values are less sure, since the program warned of the cell with 10 molecules (density in vacuum).", "RPBE's values are less sure, since the program warned of the cell with 7 molecules and the cell with 10 molecules (density in vacuum)."], "structure": {"about": "The full layer as r²SCAN+rVV10 relaxed it, in Å, without the hydrogens on carbon. The vacuum lies along +z.", "cell_in_the_plane": [[13.36, 0.0], [0.0, 13.36]], "molecules": ["C 3.36 10.17 16.88; C 3.90 10.40 15.49; S 2.94 11.68 14.60", "C 2.21 1.81 16.60; C 1.92 2.06 15.13; S 1.16 3.69 14.84", "C 2.51 6.34 16.93; C 2.96 6.68 15.53; S 1.76 7.74 14.65", "C 6.77 12.90 16.51; C 6.83 12.48 15.05; S 7.67 10.88 14.83", "C 7.34 3.78 16.66; C 7.15 3.39 15.20; S 5.44 2.83 14.86", "C 8.51 7.86 16.68; C 8.33 7.51 15.22; S 6.62 7.02 14.83", "C 12.37 11.29 16.95; C 12.77 10.85 15.56; S 11.32 10.31 14.60", "C 11.11 15.04 16.71; C 11.42 14.48 15.34; S 9.96 13.63 14.63", "C 11.88 5.89 17.09; C 11.78 6.12 15.60; S 10.73 4.85 14.81"], "atoms_of_the_face_that_they_are_bonded_to": "Ti 12.02 9.40 12.39; Ti 1.40 10.71 12.33; Ti 3.99 12.02 12.38; Ti 9.39 1.30 12.37; Ti 2.65 8.01 12.41; Ti 7.98 10.69 12.47; Ti 10.68 12.02 12.72; Ti 1.33 3.99 12.48; Ti 6.66 6.69 12.49; Ti 5.36 2.67 12.50; Ti 10.71 5.33 12.48"}, "notes_on_the_results": {"doubts": ["The program warned of the cell with 10 molecules (density in vacuum)."]}, "run_times": ["search for a layer's packing with the learned potential PET-MAD and D3(BJ), 13 runs (168 to 264 atoms): 309 to 1,934 s each on 32 vCPUs (AMD EPYC, Intel Xeon).", "r²SCAN+rVV10 relaxation, with the learned potential PET-MAD choosing the steps, 3 runs (160 to 224 atoms): 111 to 1,199 s each on 16 vCPUs (AMD EPYC, Intel Xeon).", "r²SCAN+rVV10 single point, with a search for lower electronic states, 14 runs (160 to 256 atoms): 774 to 3,428 s each on 16 vCPUs (AMD EPYC, Intel Xeon).", "anneals by molecular dynamics, and relaxations with a learned potential, and not DFT, 11 runs (168 to 256 atoms): 74 to 176 s each on one shared H100.", "r²SCAN+rVV10 start of a relaxation, with the learned potential PET-MAD choosing the steps, 55 runs (168 to 256 atoms): 142 to 1,985 s each on 16 vCPUs (AMD EPYC, Intel Xeon).", "r²SCAN+rVV10 relaxation of a molecule in the DFT code, with the learned potential PET-MAD choosing the steps, 2 runs (2 to 9 atoms): 13 to 22 s each on 8 vCPUs (AMD EPYC).", "r²SCAN+rVV10 single point of a molecule in the DFT code, with a search for lower electronic states, 2 runs (2 to 9 atoms): 14 to 33 s each on 8 vCPUs (AMD EPYC).", "search for a layer's weakest molecule with the learned potential PET-MAD and D3(BJ) (232 atoms): 157 s on 16 vCPUs (AMD EPYC).", "rev-vdW-DF2 single point, with a search for lower electronic states, 11 runs (160 to 240 atoms): 260 to 1,065 s each on 16 vCPUs (AMD EPYC, Intel Xeon).", "optB88-vdW single point, with a search for lower electronic states, 11 runs (160 to 240 atoms): 414 to 1,496 s each on 16 vCPUs (AMD EPYC, Intel Xeon).", "RPBE single point, with a search for lower electronic states, 11 runs (160 to 240 atoms): 332 to 1,275 s each on 16 vCPUs (AMD EPYC, Intel Xeon).", "rev-vdW-DF2 single point of a molecule in the DFT code, with a search for lower electronic states, 2 runs (2 to 9 atoms): 14 to 22 s each on 8 vCPUs (AMD EPYC).", "optB88-vdW single point of a molecule in the DFT code, with a search for lower electronic states, 2 runs (2 to 9 atoms): 14 to 24 s each on 8 vCPUs (AMD EPYC).", "RPBE single point of a molecule in the DFT code, with a search for lower electronic states, 2 runs (2 to 9 atoms): 7 to 13 s each on 8 vCPUs (AMD EPYC).", "r²SCAN+rVV10 single point, with a search for lower electronic states, 3 runs (160 to 232 atoms): 947 to 1,064 s each on 32 vCPUs (AMD EPYC, Intel Xeon)."]}